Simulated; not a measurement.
{"formula": "SrPbCdO2Br2", "space_group": "Cm", "property": "Bader charges", "method": {"name": "r²SCAN, with Bader's analysis of the density", "program": "our DFT code", "known_error": "In our tests on over 100 crystals, our DFT code's and VASP's mean charges of an element differed by 0.01 e in the median, and by about 0.3 e at most, in perchlorates, where our DFT code's match a calculation with all the electrons."}, "notes": ["Sites are numbered by element in the order of the structure's list, and are given only where an element's atoms differ by 0.05 e or more.", "A Bader charge is not an oxidation state: in a salt it's usually smaller, and in an alloy it also counts how the atoms share the space.", "Our own script averages the atoms' charges, and gives any maximum of the density on a bond between two like atoms of a non-metal or metalloid to those atoms.", "The values leave out spin–orbit coupling.", "The remaining notes are on the crystal's structure and ground state.", "The gap in r²SCAN is typically 20 to 30% too narrow, by our tests.", "With spin–orbit coupling a gap in r²SCAN is usually too narrow, so it needn't be nearer the real one than the gap without."], "values": {"mean_charges_e": {"Sr": 1.61, "Pb": 1.29, "Cd": 1.15, "O": -1.28, "Br": -0.74}, "charges_of_unlike_sites_e": {"O1": -1.26, "O2": -1.31}, "mean_basin_volumes_Å3": {"Sr": 18.7, "Pb": 25.1, "Cd": 17.1, "O": 15.2, "Br": 35.7}}, "structure": {"cell": {"a": 12.333, "b": 3.977, "c": 7.839, "beta": 122.19}, "sites": [["Sr", "2a", 0, 0, 0], ["Pb", "2a", 0.3858, 0, 0.5397], ["Cd", "2a", 0.1883, 0, 0.7487], ["O", "2a", 0.0013, 0, 0.6858], ["O", "2a", 0.3778, 0, 0.8226], ["Br", "2a", 0.6084, 0, 0.3999], ["Br", "2a", 0.7472, 0, 0.0646]], "relaxed_in": "r²SCAN", "starting_structure": "a calculated one from the Open Quantum Materials Database"}, "ground_state": {"method": "r²SCAN", "program": "our DFT code", "energy_above_hull_meV_per_atom": 0, "magnetic_order": "none"}, "run_times": {"this_property": ["Our DFT code, r²SCAN single point with Bader charges (7 atoms, 240 k-points): 28 s on 4 vCPUs (Intel Xeon)."]}}